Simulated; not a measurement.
{"formula": "Co4GaAl3", "space_group": "Pmmm", "property": "phonon-limited electrical resistivity", "method": {"name": "An attempt at harmonic phonons and their coupling to each spin's electrons by linear response in PBEsol, without spin–orbit coupling", "program": "dft", "known_error": "It leaves out magnons and disorder of the spins, and in our tests it gave 0.24 to 0.79 times the measured resistivities of seven magnets that are ordered at 300 K, and Fe's current a polarisation of 21%, against 77% measured in a film (arXiv:2412.20531)."}, "notes": ["It's in PBEsol since we don't run r²SCAN's linear response on magnets.", "The remaining notes are on the crystal's structure and ground state.", "r²SCAN can give a metal moments that are too large, or that the real one lacks, and can choose the wrong order."], "values": {"resistivity_300K_microohm_cm": null}, "structure": {"cell": {"a": 2.899, "b": 3.974, "c": 7.951}, "sites": [["Co", "1a", 0, 0, 0], ["Co", "1c", 0, 0, 0.5], ["Co", "2r", 0, 0.5, 0.25], ["Ga", "1f", 0.5, 0.5, 0], ["Al", "1h", 0.5, 0.5, 0.5], ["Al", "2s", 0.5, 0, 0.2519]], "relaxed_in": "r²SCAN", "starting_structure": "a calculated one from the Alexandria database"}, "ground_state": {"method": "r²SCAN", "program": "dft", "energy_above_hull_meV_per_atom": 0, "magnetic_order": "ferrimagnetic", "kind_of_order_is_decided_in_this_method": false}, "notes_on_the_results": {"notes": ["No value is given. PBEsol loses its moments, so the response would be of another state than the ground state's. Either state may be the real one."]}, "run_times": {"this_property": ["PBEsol single point, 3 runs (8 atoms): from 13 s (96 k-points, spin-polarised) to 44 s (936 k-points, spin-polarised) on 4 vCPUs (Intel Xeon), summing to 80 s.", "PBEsol relaxation (8 atoms, 420 k-points, spin-polarised, 6 steps): 8 s on 16 vCPUs (Intel Xeon).", "Together these used 7.5 vCPU-minutes."]}}